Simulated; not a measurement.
{"formula": "BaIrAuGa2", "space_group": "P4/mmm", "property": "orbital make-up of the electronic states", "method": {"name": "r²SCAN, with Löwdin's projections of the states", "program": "our DFT code", "known_error": "In our tests on 61 crystals, our DFT code and VASP agreed within 0.05 eV on a centre and 1 point on a share nine times in ten, but another choice of orbitals often changes a share by 10 to 60% of itself, and typically moves a centre by 0.1 eV, or by 0.3 for an early metal's d and 0.7 for a metal's p."}, "notes": ["Our DFT code projects the states on free atoms' orbitals, made orthogonal by Löwdin's method, and our own script averages over energy, so counts and shares are approximate.", "A shell's centre is the mean energy of the middle 80% of its filled states, over all its element's atoms, and its marks are the means around their 10% and 90% points. Its count includes its share of the bonds, so a formally empty shell has one too.", "Energies are from the Fermi level, and states are counted down to −12 eV, or −17 for Ba 5p, Ga 4s and Ga 4p. A shell may have gaps between its marks, so its centre is a mean and needn't be a level. Weight in a distant band can pull a mark far out, and the centre too.", "Densities of states are of both spins, and are converged to about 5%, except beside narrow peaks and in dips. Those at the Fermi level are averaged over about 0.1 eV, so beside a steep edge they take in its tail.", "The rest of the states lies in shells that aren't named, such as most elements' outer s, or in no orbital, as between the atoms. Most metals' empty p shells aren't projected on, so their neighbours' counts and shares take in part of that weight.", "The empty d shell of Ba is projected on for the shares, and not for the counts.", "The d shell of Ba is wide enough to take in part of the neighbours' states, so its weight at the Fermi level can be too high.", "These states are calculated without spin–orbit coupling, which would split Au 5d, Ba 5p and Ir 5d."], "structure": {"cell": {"a": 4.738, "c": 5.419}, "sites": [["Ba", "1a", 0, 0, 0], ["Ir", "1d", 0.5, 0.5, 0.5], ["Au", "1c", 0.5, 0.5, 0], ["Ga", "2e", 0, 0.5, 0.5]], "relaxed_in": "r²SCAN", "starting_structure": "a calculated one from the Alexandria database"}, "values": {"filled_shells": {"Ba 5p": {"electrons_per_atom": 5.9, "centre_eV": -14.44, "lower_mark_eV": -14.5, "upper_mark_eV": -14.1}, "Ir 5d": {"electrons_per_atom": 8.1, "centre_eV": -3.33, "lower_mark_eV": -5.5, "upper_mark_eV": -1.7}, "Au 5d": {"electrons_per_atom": 9.8, "centre_eV": -4.37, "lower_mark_eV": -5.2, "upper_mark_eV": -2.8}, "Ga 4s": {"electrons_per_atom": 1.4, "centre_eV": -6.59, "lower_mark_eV": -8.6, "upper_mark_eV": -3.1}, "Ga 4p": {"electrons_per_atom": 2.2, "centre_eV": -3.14, "lower_mark_eV": -7.1, "upper_mark_eV": -0.8}}, "states_at_the_fermi_level_per_eV_per_atom": 0.3, "mean_states_per_eV_per_atom_in_ranges_from_the_fermi_level": {"−1.5 to 0 eV": 0.28, "−0.3 to 0 eV": 0.19, "0 to 0.3 eV": 0.37, "0 to 1.5 eV": 0.5}, "shares_at_the_fermi_level_percent": {"Ba 5d": 41, "Ga 4p": 27, "Ir 5d": 20, "Ga 4s": 2, "Au 5d": 2, "the rest": 8}, "states_at_the_fermi_level_per_eV_per_atom_of_its_element": {"Ba 5d": 0.61, "Ir 5d": 0.3, "Au 5d": 0.028, "Ga 4s": 0.017, "Ga 4p": 0.21}}, "ground_state": {"method": "r²SCAN", "program": "our DFT code", "energy_above_hull_meV_per_atom": 88, "magnetic_order": "none"}, "notes_on_the_results": {"notes": ["Within 1.5 eV of the Fermi level the density of states, per eV and atom and averaged over about 0.1 eV, is highest (0.97) at the upper end of that range. Within 1.5 eV of the Fermi level it is lowest (0.15) at −0.35 eV."]}, "run_times": {"this_property": ["Our DFT code, r²SCAN single point with density of states, 2 runs (5 atoms, 448 k-points, 2,352-point k-mesh for the density of states): 56 to 57 s each on 4 vCPUs (Intel Xeon).", "Of these, the runs added for the analysis of the shells (methods run: r²SCAN) used 3.7 vCPU-minutes.", "Of these, the runs added for the analysis of the Fermi level (methods run: r²SCAN) used 3.8 vCPU-minutes.", "A calculation may also rest on runs that weren't added for it."]}}